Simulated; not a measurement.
{"formula": "K2ClF6", "space_group": "C2/m", "property": "refractive index and optical absorption", "method": {"name": "r²SCAN by independent particles, moved to HSE06's gap, without excitons, local fields, phonons or spin–orbit coupling", "program": "dft", "known_error": "We have no test on magnets, and in our tests on 54 other crystals with direct gaps over 1.2 eV, it missed the refractive index measured below the gap by 3% on average."}, "notes": ["In a magnet one shift for all transitions is crude, and those within an ion's own shell, which colour many such crystals, are missing. Local fields, which are strong in a molecule or a molecular ion, would lower the index most along its bonds, and can halve the birefringence.", "The onsets share the error of HSE06's gap. We have no test on such magnets, and in our tests on 44 magnetic insulators of 3d metals HSE06 missed the measured gap by 0.7 eV on average.", "The remaining notes are on the crystal's structure and ground state.", "r²SCAN can choose the wrong magnetic order, or give one to a crystal that really has none."], "caution": "The crystal's structure or ground state is in some doubt; see the notes after the results.", "structure": {"cell": {"a": 10.779, "b": 5.425, "c": 4.609, "beta": 89.8}, "sites": [["K", "4i", 0.3224, 0, 0.7284], ["Cl", "2a", 0, 0, 0], ["F", "4i", 0.1954, 0, 0.2316], ["F", "8j", 0.0655, 0.2356, 0.7761]], "relaxed_in": "r²SCAN", "starting_structure": "a calculated one from the Alexandria database"}, "values": {"refractive_index_at_long_wavelengths": 1.95, "electronic_permittivity": 3.87, "refractive_index_at_589_nm": 3.6, "refractive_index_at_589_nm_by_polarisation": {"at 29° from c": 1.7, "along b": 1.71, "at 28° from a": 7.38}, "birefringence_at_long_wavelengths": 0.636, "birefringence_at_589_nm": 5.682, "abbe_number": null, "onset_of_direct_absorption_at_1_per_μm_eV": 1.93, "onset_above_band_gap_eV": 0.0, "onset_of_direct_absorption_at_10_per_μm_eV": 1.94, "direct_absorption_at_589_nm_per_μm": 3.8, "efficiency_of_an_ideal_solar_cell_0.5_μm_thick_by_direct_absorption_percent": 15.7}, "ground_state": {"method": "r²SCAN", "program": "dft", "energy_above_hull_meV_per_atom": 38, "magnetic_order": "antiferromagnetic"}, "notes_on_the_results": {"notes": ["Every transition is moved up by 0.74 eV, which makes the least direct gap 1.93 eV, as in HSE06. That is also its band gap, to within 0.02 eV.", "The transition across r²SCAN's least direct gap is forbidden or nearly so: its Kane energy 2|p|²/m is under 0.01 eV. No transition at that point up to 3.0 eV higher has a mean Kane energy of 1 eV. But absorption is strong just above that gap, so the transition across the least direct gap doesn't describe the edge.", "Some polarisation reaches 1 per μm at 1.93 eV, but from 2.34 to 2.73 eV none does, and only at 2.76 eV do they all. The first polarisation lies at 8° from a and the last along b, 90° apart. In between, the strongest absorption falls back to 0.00 per μm, at 2.42 eV.", "Up to 9 eV, the mean ε₂, smoothed by 0.1 eV, has 7 peaks, of which the lowest in energy and the most prominent are 13 at 2.2 eV, 1.7 at 3.6 eV, 3.7 at 6.5 eV and 5.2 at 8.8 eV.", "Light of 589 nm lies above the direct gap, so the index there is the real part of a complex one, which we haven't tested and which can change fast with the wavelength. The mean index doesn't rise from 656 nm to 486, where it is 2.75 and 1.20, so it has no Abbe number.", "The mean indices, the absorption, its onsets and the efficiency are from n and k averaged over the three principal polarisations, whose permittivities are the eigenvalues of the complex tensor. The electronic permittivity is the mean of those eigenvalues in the static limit, and so needn't be the mean index squared. At 589 nm the three polarisations have indices of 1.70, 1.71 and 7.38, and coefficients 4πk/λ of 0.01, 0.01 and 11 per μm. The onsets that are given for single polarisations are for linear ones, which needn't be these. Where the polarisations differ much, a real film or powder can be far from their mean, depending on its grains' size and orientation.", "Sunlight (AM1.5G) offers 16.4 mA/cm² above the band gap of 1.92 eV, of which a film 500 nm thick on a mirror, with no reflection at its front, absorbs 10.6. With only the radiative loss of a perfect absorber with that gap, a film's efficiency would be 15.7%.", "At photon energies where a polarisation has a negative ε₁ and an ε₂ under 0.05, it reflects light and hardly absorbs it, so its k counts as zero in the absorption, the onsets and the efficiency. That holds for a uniform film, and for these smeared lines, which have no far tails. Lines with tails could absorb much of that light, and so could a film of very fine grains, unless all three ε₁ are negative. Counting that k would raise the efficiency from 15.7 to 22.8%. Part of the solar current comes from photon energies at which a polarisation has a negative ε₁, and a flat face would reflect over 90% of its light. Leaving those k out would lower the efficiency from 15.7 to 13.7%.", "The remaining notes are on the crystal's structure and ground state.", "Where a spin is spread over several atoms, as here, the gap in r²SCAN was typically about half of HSE06's in our tests."]}, "run_times": {"this_property": ["HSE06 single point with band energies (18 atoms, 30 k-points, bands at 7 k-points, spin-polarised): 40 s on 16 vCPUs (Intel Xeon).", "r²SCAN single point with independent-particle optics (18 atoms, 144 k-points, 72-point k-mesh for the optics, 124 bands, k·p interpolation between the k-points, spin-polarised): 52 s on 16 vCPUs (Intel Xeon).", "r²SCAN single point with independent-particle optics (18 atoms, 144 k-points, 1 k-point for the optics, 24 empty bands, spin-polarised): 37 s on 16 vCPUs (Intel Xeon).", "Together these used 34 vCPU-minutes."]}}